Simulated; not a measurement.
{"series": "Substitutional Co at the 90° Shockley partial (double period) in diamond-cubic elements", "what_changes": "the host", "about": "These values are gathered from the members' own records, and the series may have further members that aren't given here. A pair of members is compared in the methods that have both. The methods disagree on it if two put it in opposite orders, each by more than any stated margin, and it's otherwise too close to tell if one is within that margin. Signs are counted likewise. A percentage is null where the mean size is within the margin. Agreement between methods doesn't show that they're right.", "quantities": [{"quantity": "the binding energy at the best place found, with the Fermi level at mid-gap unless a note says otherwise, in eV (positive for attraction)", "methods_and_checks": ["Plane-wave PAW DFT, on periodic arrays of dislocations 1 to 4 nm apart. r²SCAN relaxed the structures, and the other methods are single points. This kind of calculation missed its small check against measurements. In Si, r²SCAN binds neutral O 44% and neutral B 90% more strongly than measured, and neutral Au 53% more weakly, though measurements average over sites. A weaker check of sites, mostly against images of nitride alloys, passed with 9 of 10: in eight cases in GaN, AlN and diamond (four from one experiment) r²SCAN puts the solute on the observed side of the core, as its size alone would, and in GaN it picks the dislocation that gathers more Al, but not the one that gathers more Mg. Binding energies in other hosts, and the charge levels, are unchecked."], "members": [{"member": "diamond", "note": "Its charge is −1 at the core and 0 in the perfect crystal. Its record lists doubts.", "r²SCAN": 3.5, "HSE06": 3.3, "dielectric-dependent r²SCAN hybrid": 3.49}, {"member": "Si", "note": "Its charge is 0 at the core and −1 in the perfect crystal.", "r²SCAN": 0.75, "HSE06": 0.96, "dielectric-dependent r²SCAN hybrid": 0.84}, {"member": "Ge", "note": "Its charge is −1 at the core and −2 in the perfect crystal. Its record lists doubts.", "r²SCAN": 0.71, "HSE06": 0.8, "dielectric-dependent r²SCAN hybrid": 0.75}], "agreement": {"margin": 0.03, "all methods": {"on_each_member's_sign": {"agree": 3, "disagree": 0}, "on_each_pair's_order": {"agree": 3, "disagree": 0}}, "HSE06 against r²SCAN": {"on_each_member's_sign": {"agree": 3, "disagree": 0}, "on_each_pair's_order": {"agree": 3, "disagree": 0}, "mean_difference": 0.0333, "mean_absolute_difference_as_percent_of_the_mean_size": 10.1, "mean_absolute_difference_in_changes_between_members_as_percent_of_their_mean_size": 14.7}, "dielectric-dependent r²SCAN hybrid against r²SCAN": {"on_each_member's_sign": {"agree": 3, "disagree": 0}, "on_each_pair's_order": {"agree": 3, "disagree": 0}, "mean_difference": 0.04, "mean_absolute_difference_as_percent_of_the_mean_size": 2.8, "mean_absolute_difference_in_changes_between_members_as_percent_of_their_mean_size": 3.6}}}]}